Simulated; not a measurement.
{"formula": "TcC4H6S4", "space_group": "C2/m", "property": "orbital make-up of the electronic states", "method": {"name": "r²SCAN+rVV10, with Löwdin's projections of the states", "program": "our DFT code", "known_error": "In our tests on 61 crystals, our DFT code and VASP agreed within 0.05 eV on a centre and 1 point on a share nine times in ten, but another choice of orbitals often changes a share by 10 to 60% of itself, and typically moves a centre by 0.1 eV, or by 0.3 for an early metal's d and 0.7 for a metal's p."}, "notes": ["Our DFT code projects the states on free atoms' orbitals, made orthogonal by Löwdin's method, and our own script averages over energy, so counts and shares are approximate.", "A shell's centre is the mean energy of the middle 80% of its filled states, over all its element's atoms, and its marks are the means around their 10% and 90% points. Its count includes its share of the bonds, so a formally empty shell has one too.", "Energies are from the valence-band top, and states are counted down to −12 eV, or −17 for C 2p and S 3p. A shell may have gaps between its marks, so its centre is a mean and needn't be a level. Weight in a distant band can pull a mark far out, and the centre too.", "The shares of the highest filled and the lowest empty state are means over any states that are degenerate with them. Those within 0.3 eV can differ, since a flatter band nearby can outweigh that state.", "The rest of the states lies in shells that aren't named, such as most elements' outer s, or in no orbital, as between the atoms. Most metals' empty p shells aren't projected on, so their neighbours' counts and shares take in part of that weight."], "caution": "The crystal's structure or ground state is in some doubt; see the notes after the results.", "values": {"filled_shells": {"Tc 4d": {"electrons_per_atom": 5.8, "centre_eV": -2.33, "lower_mark_eV": -5.9, "upper_mark_eV": -0.2}, "C 2p": {"electrons_per_atom": 3.2, "centre_eV": null, "lower_mark_eV": null, "upper_mark_eV": -2.0}, "H 1s": {"electrons_per_atom": 0.7, "centre_eV": -6.25, "lower_mark_eV": -9.8, "upper_mark_eV": -3.0}, "S 3p": {"electrons_per_atom": 4.2, "centre_eV": -3.3, "lower_mark_eV": -7.3, "upper_mark_eV": -1.2}}, "shares_within_0.3_eV_of_the_valence_band_top_percent": {"Tc 4d": 44, "S 3p": 28, "C 2p": 19, "H 1s": 1, "the rest": 9}, "shares_within_0.3_eV_of_the_conduction_band_bottom_percent": {"Tc 4d": 44, "S 3p": 44, "C 2p": 9, "H 1s": 1, "the rest": 3}, "shares_of_the_highest_filled_state_percent": {"Tc 4d": 60, "S 3p": 19, "C 2p": 8, "H 1s": 1, "the rest": 12}, "shares_of_the_lowest_empty_state_percent": {"S 3p": 44, "Tc 4d": 42, "C 2p": 11, "H 1s": 1, "the rest": 3}}, "structure": {"cell": {"a": 14.106, "b": 7.622, "c": 8.957, "beta": 126.62}, "sites": [["Tc", "4i", 0.1008, 0, 0.162], ["C", "4i", 0.3213, 0, 0.6089], ["C", "4i", 0.3791, 0, 0.5313], ["C", "8j", 0.123, 0.099, 0.8091], ["H", "4i", 0.3667, 0, 0.7583], ["H", "4i", 0.4749, 0, 0.6139], ["H", "8j", 0.0714, 0.1532, 0.6687], ["H", "8j", 0.2121, 0.1524, 0.8842], ["S", "4i", 0.1702, 0, 0.4691], ["S", "4i", 0.2996, 0, 0.2933], ["S", "8j", 0.0576, 0.1914, 0.9177]], "relaxed_in": "r²SCAN+rVV10", "starting_structure": "a measured one from the Crystallography Open Database"}, "ground_state": {"method": "r²SCAN+rVV10", "program": "our DFT code", "energy_above_hull_meV_per_atom": 132, "magnetic_order": "none"}, "notes_on_the_results": {"notes": ["Part of C 2p lies far down, among the s bands, which pull its lower mark down to −12.0 eV, and can pull its centre too, which comes out at −6.02 eV, so neither is given as a value.", "The remaining notes are on the crystal's structure and ground state.", "Its volume ends 8% smaller and its cell's b ends 8% shorter than in the measured structure from which it began. The calculation leaves out thermal and zero-point expansion.", "In our tests on crystals of molecules, so narrow a gap in r²SCAN+rVV10 was typically 25 to 40% narrower than HSE06's."]}, "run_times": {"this_property": ["Our DFT code, r²SCAN+rVV10 single point with density of states (30 atoms, 5×5×5 k-mesh, 10×10×10 k-mesh for the density of states): 61 s on 16 vCPUs (AMD EPYC)."]}}